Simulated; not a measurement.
{"subject": "Segregation of Al in place of Ta to the (11-21) twin boundary of TaN (WC type)", "series": ["Guests in place of Ta at the (11-21) twin boundary of TaN (WC type), in which the guest changes", "Al in place of Ta at the grain boundaries of TaN (WC type), in which the boundary changes"], "method": "Plane-wave PAW r²SCAN, at a cutoff of 510 eV, with no spin–orbit coupling, zero-point energy or entropy. The periodic cell has 176 sites and one guest for every 0.66 nm² of the boundary, 8.2 Å from its images. Its size is fixed, and its second boundary, whose atoms are held, is 14.7 Å away. The learned potential PET-MAD proposed forms at the boundary from 30 starts. r²SCAN relaxed 3 of those forms, mostly the likeliest to be lowest. The perfect crystal, in a cell of 128 sites, was searched likewise. Throughout, the perfect crystal included, the guest replaces one Ta atom. It may prefer another sort of site, which isn't compared here. A guest beside a vacancy wasn't tried, and a large one may lie lower there. Relaxations ran to 0.015 eV/Å, looser than the program's default, on 6 k-points with a Gaussian smearing of 0.25 eV. Each energy is a single point on 31 k-points, at a smearing of 0.15 eV, with a search for lower electronic states, extrapolated to no smearing. In those the program solves a few k-points and interpolates to the rest, which isn't its default, and the search's trials take a coarser mesh. The other cells' meshes are about as dense. The other methods are such single points on r²SCAN's lowest structures, scaled to their own volume of TaN: PBEsol (480 eV, lengths × 0.9954) and RPBE (480 eV, lengths × 1.0098). Neighbours are an element's atoms up to 1.25 times as far as its nearest. A segregation energy is a form's energy less that of the guest's lowest form in the perfect crystal, so a negative one means that the boundary binds it. The perfect crystal's lowest form was also relaxed in r²SCAN in a cell of 432 sites. That changes its lowest energy by -0.11 eV in r²SCAN, and the segregation energies count from there. PBEsol and RPBE take r²SCAN's change. Whether the guest would dissolve or precipitate isn't tested.", "known_errors": "In our tests on 6 cases in conducting compounds, twice the area moved the lowest segregation energy by 0.03 eV on average (3% of the mean size, and at most 0.05 eV), and the change in the work of separation by 0.02 eV on average (2% of the mean size, and at most 0.03 eV). Harder searches on other potentials found a form over 0.05 eV lower, in the bulk or at the boundary, in 1 of 20 random cases, and on the faces in 1 of 20. The wider cells were of NiAl, RuAl and TiN, the searches were in those, ZrN and TaN, and neither had a silicide or an antisite. ", "lab_check": "Too few measurements could be compared to pass or fail our segregation energies in conducting compounds. Against the only one, a loosely measured free energy in NiAl, r²SCAN bound the guest too strongly, by 438% of the measured size.", "clean_boundary": {"method": "r²SCAN", "crystal": "WC type", "disorientation_deg": 78.97, "energy_J_m2": 2.446, "excess_volume_A": 0.28, "work_of_separation_J_m2": 4.79, "roomiest_hole_radius_A": 1.85, "roomiest_hole_radius_in_the_bulk_A": 1.84, "repeat_in_coincidence_cells": 1, "found_by": "A search of 649 trials on interatomic potentials, ranked by the learned PET-MAD, varied the grains' slide, the boundary's number of atoms and its repeat, at the crystal's composition. r²SCAN relaxed the lowest candidates, and this is the lowest of those that ended soundly, or the simplest that ties with it."}, "in_the_perfect_crystal": [{"form": "in place of Ta", "r²SCAN": {"site_without_the_guest": {"neighbours": "6 N at a mean 2.23 Å and 8 Ta at a mean 2.92 Å", "Voronoi_volume_A3": 10.8}, "guest_to_neighbours_A": {"N": [2.24, 2.24, 2.24, 2.24, 2.24, 2.24], "Ta": [2.87, 2.87, 2.91, 2.91, 2.91, 2.91, 2.92, 2.92]}, "guest_Voronoi_volume_A3": 10.9, "largest_move_of_the_host_A": 0.03, "guest_Bader_charge_e": 2.35, "guest_Hirshfeld_moment_muB": 0.0}, "PBEsol": {"guest_Hirshfeld_moment_muB": 0.0}, "RPBE": {"guest_Hirshfeld_moment_muB": 0.0}}], "at_the_boundary": [{"form": "in place of Ta, 0.8 Å from the plane (the roomiest site)", "such_places_per_nm2": 12.15, "r²SCAN": {"site_without_the_guest": {"neighbours": "5 N at a mean 2.23 Å and 7 Ta at a mean 2.96 Å", "Voronoi_volume_A3": 11.6}, "guest_off_that_site_A": 0.34, "guest_to_neighbours_A": {"N": [1.97, 2.06, 2.28, 2.4]}, "guest_Voronoi_volume_A3": 12.0, "largest_move_of_the_host_A": 0.2, "guest_Bader_charge_e": 2.04, "guest_Hirshfeld_moment_muB": 0.0, "segregation_energy_eV": -1.43}, "PBEsol": {"guest_Hirshfeld_moment_muB": 0.0}, "RPBE": {"guest_Hirshfeld_moment_muB": 0.0}}, {"form": "in place of Ta, 2.1 Å from the plane", "such_places_per_nm2": 12.15, "r²SCAN": {"site_without_the_guest": {"neighbours": "6 N at a mean 2.25 Å and 8 Ta at a mean 2.93 Å", "Voronoi_volume_A3": 11.1}, "guest_to_neighbours_A": {"N": [2.06, 2.06, 2.13, 2.3, 2.31], "Ta": [2.74, 2.76, 2.78, 2.94, 2.96, 2.98, 2.99, 3.19]}, "guest_Voronoi_volume_A3": 11.1, "largest_move_of_the_host_A": 0.25, "guest_Bader_charge_e": 2.25, "guest_Hirshfeld_moment_muB": 0.0, "segregation_energy_eV": -0.42}}, {"form": "in place of Ta, 3.4 Å from the plane (the tightest site)", "such_places_per_nm2": 12.15, "r²SCAN": {"site_without_the_guest": {"neighbours": "6 N at a mean 2.22 Å and 8 Ta at a mean 2.92 Å", "Voronoi_volume_A3": 10.6}, "guest_to_neighbours_A": {"N": [2.08, 2.13, 2.19, 2.25, 2.31, 2.34], "Ta": [2.83, 2.83, 2.85, 2.9, 2.91, 2.91, 2.94, 3.02]}, "guest_Voronoi_volume_A3": 10.5, "largest_move_of_the_host_A": 0.1, "guest_Bader_charge_e": 2.39, "guest_Hirshfeld_moment_muB": 0.0, "segregation_energy_eV": 0.12}}], "lowest_form": {"segregation_energy_eV": {"r²SCAN": -1.43, "PBEsol": -1.37, "RPBE": -1.31}, "agreement": "The methods agree on the sign. In r²SCAN, PBEsol and RPBE the boundary binds the guest. They span 0.12 eV, or 8% of the largest."}, "cohesion": {"method": "The cell is parted at a weak cut, though not the weakest, by 13 Å of vacuum, with a dipole correction, and relaxed. The change in the work of separation is the guest's energy on the faces less that in its lowest form at the boundary (Rice and Wang's measure), so a positive one strengthens it and a negative one embrittles it. This is ideal brittle parting, with no plasticity, and it matters only as far as the guest gathers there. r²SCAN relaxed 2 of the potential's forms on the faces.", "lab_check": "Too few measurements could be compared to pass or fail our changes to cohesion in conducting compounds. r²SCAN had the right sign for 0 of 2 guests that mechanical tests find to strengthen NiAl's boundaries, or for 2 of 2 with the guest left where the cut finds it. No other compound was checked.", "doubts": ["Some of these results are doubtful; see the notes after them."], "with_the_guest_in_its_lowest_form_on_or_just_under_either_face": {"form": "0.6 Å beyond the outermost plane of a face that ends in Ta, with one Ta site left empty 1.8 Å away", "r²SCAN": {"site_without_the_guest": {"neighbours": "3 N at a mean 2.16 Å and 4 Ta at a mean 2.85 Å"}, "guest_off_that_site_A": 1.81, "guest_to_neighbours_A": {"N": [1.9]}, "largest_move_of_the_host_A": 0.12, "guest_Bader_charge_e": 0.82, "guest_Hirshfeld_moment_muB": 0.29, "change_in_work_function_eV": 0.26, "segregation_energy_eV": -3.84}, "PBEsol": {"guest_Hirshfeld_moment_muB": 0.0}, "RPBE": {"guest_Hirshfeld_moment_muB": 0.01}, "change_in_work_of_separation_eV_per_guest": {"r²SCAN": -2.41, "PBEsol": -2.19, "RPBE": -2.23}, "at_this_coverage": {"r²SCAN": {"J_m2": -0.59, "percent_of_the_clean_work": -12.2}}, "agreement": "The methods agree on the sign. In r²SCAN, PBEsol and RPBE it lowers the work of this parting, which may not be the easiest. They span 0.22 eV, or 9% of the largest."}, "with_the_guest_left_where_that_cut_finds_it": {"form": "in place of Ta, in the outermost plane of a face that ends in Ta", "r²SCAN": {"site_without_the_guest": {"neighbours": "3 N at a mean 2.16 Å and 4 Ta at a mean 2.85 Å"}, "guest_to_neighbours_A": {"N": [2.06, 2.16, 2.45], "Ta": [2.7, 2.78, 2.8, 3.05]}, "largest_move_of_the_host_A": 0.14, "guest_Bader_charge_e": 1.1, "guest_Hirshfeld_moment_muB": 0.01, "change_in_work_function_eV": 0.08, "segregation_energy_eV": -3.35}, "PBEsol": {"guest_Hirshfeld_moment_muB": 0.0}, "RPBE": {"guest_Hirshfeld_moment_muB": 0.0}, "change_in_work_of_separation_eV_per_guest": {"r²SCAN": -1.92, "PBEsol": -1.9, "RPBE": -1.78}, "at_this_coverage": {"r²SCAN": {"J_m2": -0.47, "percent_of_the_clean_work": -9.8}}, "agreement": "The methods agree on the sign. In r²SCAN, PBEsol and RPBE it lowers the work of this parting, which isn't the easiest. They span 0.14 eV, or 7% of the largest."}, "notes_on_the_results": {"doubts": ["In r²SCAN, on the faces, the cell without the guest is magnetic, which may be an artefact."]}}, "structure": {"about": "The lowest form at the boundary, relaxed in r²SCAN, in Å, from the guest outwards. The boundary is normal to z.", "cell": [[5.086, 6.474, 0.0], [-5.086, 6.474, 0.0], [0.0, 0.0, 29.35]], "atoms": "Al 0.00 0.00 0.00; N -1.48 -0.96 0.87; N 0.95 -1.71 -0.65; N 0.91 0.92 -1.88; N -1.65 1.63 -0.62; Ta 2.14 0.42 1.65; Ta 0.08 -1.05 -2.53; Ta -2.46 -0.35 -1.19; Ta 2.58 -0.37 -1.18; N 1.18 2.43 1.01; Ta -0.43 -0.24 2.91; Ta 0.06 2.83 -1.16; N 1.25 -1.49 2.39; N -1.29 1.75 2.41; Ta -0.37 -2.87 1.70; Ta -2.91 0.38 1.69; N -1.63 -2.31 -1.88; N -1.63 0.24 -3.18; Ta 0.07 -3.61 -1.20; N 3.62 -0.93 0.88; N 3.43 1.62 -0.62; Ta -2.51 -2.92 0.05; Ta 2.56 -2.98 0.04; N 1.25 1.02 3.61; Ta -0.36 3.63 1.71; Ta 0.08 1.53 -3.82; Ta -2.46 2.19 -2.52; Ta 2.60 2.18 -2.52; N 1.08 -4.19 0.89; N -1.27 -2.22 3.62; N 0.92 -3.00 -3.19; N 0.92 -0.41 -4.49; N -4.18 0.91 -1.87; Ta 2.11 2.98 2.96; N 3.46 0.25 -3.18; N -3.82 -1.49 2.43; N 0.91 3.48 -3.17; N -1.62 4.14 -1.86; Ta 2.09 -0.94 4.27; Ta -2.47 -1.70 -3.83; Ta -0.45 2.29 4.29; Ta 2.62 -1.70 -3.83; N 0.91 4.87 -0.62; Ta 2.11 -3.51 2.96; N -1.28 0.34 4.94; Ta -2.98 -0.94 4.29; N -3.82 1.01 3.62; N -1.28 -4.75 2.41; Ta 4.64 -0.27 2.96; N -1.62 2.83 -4.49; Ta 0.07 -2.36 -5.14; N -1.29 4.26 3.62; Ta -2.47 0.87 -5.14; Ta -0.44 -1.61 5.59; Ta 2.61 0.87 -5.14; N 1.26 -2.89 4.94; Ta 0.07 5.42 -2.51; Ta -0.44 -4.19 4.29; N -1.63 -3.65 -4.49; N -1.63 -1.08 -5.80; N -4.17 -0.41 -4.49; Ta 0.01 -6.18 0.04; Ta 2.10 1.62 5.59; N 1.26 3.58 4.95; N 3.80 0.34 4.94; Ta 0.07 -4.94 -3.83; N 0.92 2.16 -5.80; N 1.25 -0.33 6.25; Ta 0.07 0.21 -6.45; Ta -2.98 1.62 5.59; Ta 0.07 4.11 -5.14; N 3.46 -1.08 -5.80; Ta -0.44 0.95 6.90; N -1.29 2.91 6.25; N 0.92 -4.31 -5.80; N -1.29 -3.56 6.25; N -3.83 -0.33 6.25; N 0.92 -1.74 -7.11; Ta -0.44 4.86 5.59; N -1.63 1.50 -7.11; Ta -2.47 -3.02 -6.45; Ta 2.10 -2.29 6.90; Ta 2.61 -3.02 -6.45; N -1.29 -1.01 7.56; Ta -2.98 -2.29 6.90; N 1.26 2.23 7.56; N 3.46 1.50 -7.11; Ta -2.47 -0.45 -7.76; Ta 2.61 -0.45 -7.76; Ta 0.07 2.79 -7.76; Ta 2.10 0.28 8.21; N 0.92 0.84 -8.42; N 3.80 -1.01 7.56; N 0.92 4.74 -7.11; Ta 0.07 -3.68 -7.76; Ta -0.44 -2.96 8.21; Ta -2.98 0.28 8.21; N 1.26 -4.24 7.56; Ta -0.44 -5.52 6.90; N -1.63 -2.40 -8.42; Ta -0.44 3.51 8.21; Ta 0.07 -6.26 -6.45; N -1.29 1.56 8.87; N 1.26 -1.68 8.87; Ta 0.07 -1.11 -9.07; N -4.17 0.84 -8.42; N -1.63 4.07 -8.42; Ta -0.44 -0.40 9.52; Ta -2.47 2.13 -9.07; Ta 2.61 2.13 -9.07; N 3.80 1.56 8.87; N -1.63 0.18 -9.72; Ta 2.11 2.84 9.52; N 1.26 4.80 8.87; N 0.91 -3.06 -9.72; N 1.26 0.88 10.18; N 3.45 0.18 -9.72; N 0.91 3.42 -9.72; Ta 2.10 -3.63 9.52; Ta 0.07 1.48 -10.38; N -1.28 -2.35 10.18; Ta 0.07 5.37 -9.07; Ta 4.65 -0.40 9.52; Ta -2.47 -1.76 -10.38; Ta 2.61 -1.76 -10.38; N -3.83 0.88 10.18; N -1.28 4.12 10.18; Ta -0.44 2.17 10.83; Ta 2.11 -1.07 10.83; N 0.90 -0.48 -11.05; Ta -2.98 -1.07 10.83; N -1.64 2.76 -11.05; Ta 0.07 -5.00 -10.38; N -1.28 0.21 11.49; Ta -0.44 -4.31 10.83; N -1.64 -3.72 -11.05; N -4.18 -0.48 -11.05; N 1.26 -3.03 11.49; Ta 0.06 -2.44 -11.71; Ta -2.49 0.80 -11.71; Ta 2.60 0.80 -11.71; N 1.26 3.45 11.49; N 3.81 0.21 11.49; Ta -0.44 -1.74 12.14; Ta 0.06 4.04 -11.71; Ta 2.11 1.50 12.14; N -1.64 -1.19 -12.27; N 0.90 2.05 -12.27; Ta -2.98 1.50 12.14; N 3.44 -1.19 -12.27; N 1.27 -0.46 12.81; Ta 0.01 0.15 -12.96; Ta -0.44 4.74 12.14; N 0.90 -4.43 -12.27; N -1.27 2.77 12.81; N -3.82 -0.46 12.81; N -1.27 -3.70 12.81; Ta -0.43 0.81 13.48; Ta -2.54 -3.09 -12.96; Ta 2.55 -3.09 -12.96; Ta 2.12 -2.42 13.48; N -1.46 1.42 -13.79; N 1.09 -1.81 -13.79; Ta -2.97 -2.42 13.48; N -1.27 -1.19 14.03; N 1.27 2.05 14.03; N 3.63 1.42 -13.79; Ta 0.01 -6.32 -12.96; N 3.82 -1.19 14.03; N 1.09 4.66 -13.79; Ta -0.43 -5.66 13.48; N 1.27 -4.43 14.03; Ta 2.17 0.15 -14.63; Ta -2.92 0.15 -14.63; Ta -0.37 -3.09 -14.63; Ta -0.37 3.39 -14.63"}, "run_times": ["relaxations with the learned potential PET-MAD, which propose the guest's sites, 3 runs (128 to 176 atoms): 79 to 332 s each on 16 vCPUs (AMD EPYC, Intel Xeon).", "r²SCAN relaxation, 3 runs (128 atoms): 194 to 457 s each on 8 vCPUs (AMD EPYC).", "r²SCAN single point, with a search for lower electronic states, in the DFT code, 3 runs (128 to 176 atoms): 44 to 211 s each on one H200.", "r²SCAN single point, with a search for lower electronic states, in the DFT code, 2 runs (128 atoms): 491 to 1,562 s each on 16 vCPUs (AMD EPYC, Intel Xeon).", "PBEsol stresses of the perfect crystal, for its lattice, in the DFT code (2 atoms): 7 s on 16 vCPUs (AMD EPYC).", "PBEsol single point, with a search for lower electronic states, in the DFT code (128 atoms): 314 s on 16 vCPUs (AMD EPYC).", "PBEsol single point, with a search for lower electronic states, in the DFT code, 3 runs (128 to 176 atoms): 30 to 56 s each on one H200.", "RPBE stresses of the perfect crystal, for its lattice, in the DFT code (2 atoms): 10 s on 16 vCPUs (AMD EPYC).", "RPBE single point, with a search for lower electronic states, in the DFT code (128 atoms): 331 s on 16 vCPUs (AMD EPYC).", "RPBE single point, with a search for lower electronic states, in the DFT code, 2 runs (128 to 176 atoms): 25 to 75 s each on one H200.", "r²SCAN relaxation, in which at least one calculation stopped for want of memory, 5 runs: 189 to 284 s each on 8 vCPUs (AMD EPYC).", "r²SCAN relaxation, 5 runs (176 atoms): 242 to 1,463 s each on 16 vCPUs (AMD EPYC, AMD EPYC 9755, Intel Xeon).", "r²SCAN single point, with a search for lower electronic states, in the DFT code, 8 runs (128 to 432 atoms): 40 to 307 s each on one H100.", "PBEsol single point, with a search for lower electronic states, in the DFT code, 3 runs (176 atoms): 38 to 65 s each on one H100.", "RPBE single point, with a search for lower electronic states, in the DFT code, 4 runs (176 atoms): 32 to 70 s each on one H100.", "r²SCAN relaxation (176 atoms): 93 s on one H200.", "r²SCAN relaxation, 4 runs (176 to 432 atoms): 40 to 132 s each on one H100."]}